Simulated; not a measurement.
{"material": "amorphous SiO₂/largely crystalline HfO₂ with an oxide layer of 75% Ca and 25% Sc", "family": "dipole layers between amorphous silica and largely crystalline hafnia", "design": {"dopant": "Ca", "codopant": "Sc", "share": 25}, "added_cations_1e14_per_cm2": {"Ca": 5.44, "Sc": 1.81}, "method": "Learned potentials made this structure. NEP89 quenched the two films, and PET-MAD relaxed them, and then, with every mass set to 25 u, melted the middle of the stack at 5000 K, held it at 3200 K for 4.5 ps, cooled it to 1400 K in 9 ps and then to 100 K, and relaxed it. r²SCAN at 500 eV (PAW, Γ point, dipole correction) then relaxed it for up to 12 steps, towards 0.12 eV/Å. Atoms tagged 0 stayed where the potentials put them, and those tagged 2 moved as one body. The undoped stacks' and crystalline oxides' values were calculated beforehand in the DFT code, with the same PAW files. A threshold shift is the vacuum step of a blank, which is the same stack with a layer of HfO₂, less this stack's.", "check_against_measurements": "This method missed its check: for six elements, differences between mean shifts were 0.32 V off, where 0.25 was allowed and predicting no change gives 0.44. That supports a large change's direction, and not its size. The other quantities are unchecked. No measured shift was compared for Ca. Measured with Sc alone, in other stacks: −0.05 V for a whole film of its oxide, with fixed charge taken out (Adachi et al., ECS Transactions 11(4), 157, 2007).", "limits": "There is no silicon channel, gate metal or fixed charge, and the layer was put at the interface by hand. The potentials have no explicit long-range electrostatics. PET-MAD's energies favour large dipoles more than r²SCAN's do, so it probably exaggerates differences between layers. The slab's free faces can set its gap. The melt's height is fixed by an assumed volume for each oxide, which the added thickness mostly repeats.", "note": "This is one small glass. Its step scatters from glass to glass by 0.6 to 1.2 V, depending on the layer, so only the mean of many is a prediction. A state's shares are as the DFT code divides it among the atoms, and another division would give other shares.", "zero_of_the_shifts": "The blank only adds HfO₂ to HfO₂, which should shift nothing, yet its vacuum step lies 0.26 ± 0.05 V from that of the stack with no layer, for an unknown cause. So the zero of these shifts is unsure by about that much, and those from the blank were mostly more negative than the measured ones.", "threshold_shift_of_all_cells_V": {"mean": -0.64, "standard_error": 0.078, "cells": 128, "mean_from_the_stack_with_no_layer": -0.376}, "r2SCAN": {"vacuum_step_hafnia_less_silica_eV": -1.25, "slab_gap_eV": 3.923, "highest_filled_state_shares": {"O": 0.94, "Si": 0.05, "Hf": 0.0, "Sc": 0.0, "Ca": 0.01}, "lowest_empty_state_shares": {"O": 0.38, "Si": 0.0, "Hf": 0.58, "Sc": 0.03, "Ca": 0.01}, "threshold_shift_V": 0.284, "largest_force_left_eV_per_angstrom": 0.055, "dopants": {"Ca": {"effective_coordination_number": 4.58, "oxygen_bond_angstrom": 2.299, "share_of_its_oxygens_on_Si": 0.59, "share_of_its_oxygens_on_Hf": 0.52}, "Sc": {"effective_coordination_number": 4.6, "oxygen_bond_angstrom": 2.047, "share_of_its_oxygens_on_Si": 0.6, "share_of_its_oxygens_on_Hf": 0.6}}, "Si_O_Si_bridges": 41, "oxygens_on_one_Si": 14, "O_O_bonds": 0}, "HSE06_on_that_structure": {"vacuum_step_hafnia_less_silica_eV": -1.368, "slab_gap_eV": 5.012}, "structure_from_the_learned_potentials": {"cell_angstrom": [10.5, 10.5, 28.0], "elements": "O Si Si Si O O O Si O O O O O O O Si O O Si Si O O Si O O Si O O Si O Si O Si O Si O O O Si O O O O O Si Si O O O Si O O O O Si O O Si O O O O O Si O Si O Si Si Si O O O O Hf O O O Hf Hf O Hf O Hf Hf O O Hf O O O O Hf O O O O Hf Hf O O O Hf O O Hf O O O O Hf O Hf Hf O O Hf Hf Hf O O O O O O O O O Hf O O Hf Hf Hf Hf O O O O Hf O O O O Sc O O Ca O O O Ca Ca O O O Ca Ca Sc O Ca", "tags": "00010101100101010011101101110001011110000001000010010101011110101100010112121211111222221212111212222222112122211212121121221211112122121122211111111111111111111", "positions_angstrom": [[7.743, 0.365, 5.34], [9.655, 6.299, 7.958], [7.18, 1.645, 6.215], [8.914, 7.336, 10.877], [1.966, 5.513, 5.542], [2.646, 4.018, 9.46], [10.245, 7.582, 7.173], [2.101, 9.132, 10.078], [0.856, 10.148, 10.491], [6.762, 8.245, 5.145], [7.498, 1.3, 7.793], [9.854, 1.699, 10.752], [8.402, 5.485, 7.308], [7.851, 3.684, 15.068], [0.429, 5.288, 7.88], [9.458, 1.685, 12.358], [3.124, 0.401, 6.566], [3.268, 7.054, 7.304], [0.088, 9.315, 12.522], [2.602, 3.314, 10.935], [7.356, 7.358, 11.158], [9.973, 4.476, 5.588], [4.286, 7.729, 13.564], [5.449, 7.186, 14.558], [5.882, 6.712, 7.133], [0.932, 3.995, 13.328], [3.384, 9.778, 10.984], [7.095, 9.97, 9.853], [1.796, 0.036, 7.436], [5.55, 1.588, 6.015], [4.544, 6.226, 7.891], [1.769, 7.692, 10.57], [3.195, 3.532, 7.982], [9.276, 6.822, 9.41], [9.812, 6.522, 13.463], [8.398, 6.256, 14.166], [6.176, 3.944, 13.064], [1.057, 1.199, 8.33], [6.973, 10.341, 8.342], [4.412, 6.795, 5.006], [4.245, 4.676, 7.508], [9.366, 8.758, 5.154], [4.045, 2.17, 8.091], [4.573, 7.154, 12.114], [7.913, 9.271, 5.734], [8.308, 4.665, 5.911], [7.144, 5.593, 5.107], [2.264, 9.379, 8.482], [0.397, 5.409, 13.931], [2.872, 6.86, 5.726], [5.365, 10.351, 7.984], [4.678, 6.562, 9.433], [7.734, 9.245, 7.383], [1.672, 9.601, 12.984], [6.051, 6.814, 5.521], [1.939, 1.891, 10.718], [7.751, 3.126, 5.885], [7.031, 2.864, 13.911], [9.862, 0.215, 13.018], [3.424, 1.284, 12.942], [4.183, 9.374, 13.524], [1.903, 3.441, 6.97], [9.638, 8.709, 11.375], [0.908, 4.65, 6.448], [1.583, 4.264, 11.858], [3.163, 10.282, 12.561], [0.64, 10.018, 6.465], [0.274, 8.526, 5.974], [4.538, 0.976, 7.133], [0.706, 1.172, 9.956], [1.712, 7.989, 5.336], [7.962, 1.989, 12.851], [8.206, 7.603, 16.332], [2.308, 5.561, 21.173], [5.015, 2.049, 18.782], [10.281, 2.065, 20.966], [9.705, 5.003, 16.771], [2.309, 9.061, 21.176], [8.005, 1.255, 18.139], [5.715, 5.413, 18.753], [6.177, 9.17, 17.43], [9.562, 4.86, 18.766], [8.857, 9.733, 18.369], [3.775, 9.06, 22.573], [6.439, 0.317, 21.471], [7.554, 2.068, 21.174], [5.026, 5.566, 20.989], [6.439, 7.315, 21.472], [5.834, 1.885, 14.413], [5.07, 0.314, 22.946], [3.923, 4.166, 18.551], [7.885, 3.817, 22.99], [0.206, 8.898, 18.826], [3.834, 0.146, 18.572], [1.022, 4.294, 19.205], [7.552, 9.066, 21.176], [10.315, 8.124, 13.767], [3.774, 2.059, 22.573], [9.031, 2.065, 22.554], [10.324, 7.315, 22.921], [7.883, 0.318, 22.989], [10.28, 5.564, 20.966], [3.774, 5.56, 22.571], [5.026, 9.065, 20.99], [1.575, 7.397, 19.332], [2.109, 0.707, 17.484], [2.626, 7.309, 22.99], [8.74, 0.98, 16.319], [2.627, 3.81, 22.989], [5.07, 7.311, 22.946], [1.195, 0.31, 21.454], [7.709, 5.676, 18.23], [2.674, 3.626, 16.345], [1.195, 3.81, 21.451], [0.793, 9.322, 16.868], [2.626, 0.31, 22.994], [7.904, 5.579, 16.064], [9.031, 5.564, 22.554], [2.474, 5.625, 18.877], [6.249, 7.406, 19.395], [10.325, 3.812, 22.922], [9.553, 7.205, 18.858], [10.322, 0.315, 22.922], [5.07, 3.814, 22.948], [5.878, 5.622, 16.696], [5.027, 2.067, 20.99], [6.415, 0.55, 19.409], [2.307, 5.574, 16.849], [4.138, 6.42, 16.043], [2.702, 0.189, 15.636], [2.309, 2.059, 21.176], [7.807, 7.99, 18.206], [1.194, 7.311, 21.452], [9.03, 9.064, 22.554], [4.702, 8.816, 18.603], [7.554, 5.565, 21.174], [3.729, 2.081, 17.078], [6.287, 3.626, 19.401], [7.885, 7.315, 22.988], [6.439, 3.816, 21.472], [10.28, 9.065, 20.966], [4.14, 6.765, 18.365], [1.138, 0.155, 19.237], [4.05, 4.463, 15.113], [2.175, 8.882, 15.402], [1.178, 2.372, 17.004], [1.838, 3.341, 14.478], [6.563, 6.058, 12.727], [10.261, 2.877, 13.142], [8.923, 3.004, 18.46], [3.991, 3.628, 11.622], [9.821, 2.845, 15.884], [5.581, 8.465, 10.335], [9.613, 6.241, 11.892], [3.669, 8.408, 16.657], [6.301, 1.848, 17.298], [5.064, 0.383, 15.867], [9.252, 9.507, 15.634], [4.347, 3.046, 13.522], [2.954, 7.211, 14.372], [3.085, 6.048, 10.842]]}, "structure_after_r2SCAN": {"cell_angstrom": [10.5, 10.5, 28.0], "elements": "O Si Si Si O O O Si O O O O O O O Si O O Si Si O O Si O O Si O O Si O Si O Si O Si O O O Si O O O O O Si Si O O O Si O O O O Si O O Si O O O O O Si O Si O Si Si Si O O O O Hf O O O Hf Hf O Hf O Hf Hf O O Hf O O O O Hf O O O O Hf Hf O O O Hf O O Hf O O O O Hf O Hf Hf O O Hf Hf Hf O O O O O O O O O Hf O O Hf Hf Hf Hf O O O O Hf O O O O Sc O O Ca O O O Ca Ca O O O Ca Ca Sc O Ca", "tags": "00010101100101010011101101110001011110000001000010010101011110101100010112121211111222221212111212222222112122211212121121221211112122121122211111111111111111111", "positions_angstrom": [[7.743, 0.365, 5.34], [9.655, 6.299, 7.958], [7.18, 1.645, 6.215], [9.011, 7.158, 10.932], [1.966, 5.513, 5.542], [2.677, 3.961, 9.48], [10.245, 7.582, 7.173], [2.142, 8.961, 10.034], [0.965, 10.011, 10.519], [6.762, 8.245, 5.145], [7.498, 1.3, 7.793], [10.019, 1.543, 10.842], [8.402, 5.485, 7.308], [7.928, 3.18, 15.068], [0.429, 5.288, 7.88], [9.624, 1.389, 12.43], [3.124, 0.401, 6.566], [3.268, 7.054, 7.304], [0.21, 9.005, 12.604], [2.662, 3.163, 10.909], [7.469, 7.177, 11.291], [9.973, 4.476, 5.588], [4.457, 7.303, 13.551], [5.621, 6.748, 14.529], [5.882, 6.712, 7.133], [1.07, 3.683, 13.336], [3.478, 9.434, 10.974], [7.11, 9.929, 9.845], [1.796, 0.036, 7.436], [5.55, 1.588, 6.015], [4.544, 6.226, 7.891], [1.745, 7.504, 10.414], [3.195, 3.532, 7.982], [9.264, 6.774, 9.412], [9.92, 6.159, 13.436], [8.515, 5.763, 14.092], [6.276, 3.498, 13.037], [1.057, 1.199, 8.33], [6.973, 10.341, 8.342], [4.412, 6.795, 5.006], [4.245, 4.676, 7.508], [9.366, 8.758, 5.154], [4.045, 2.17, 8.091], [4.721, 6.772, 12.087], [7.913, 9.271, 5.734], [8.308, 4.665, 5.911], [7.144, 5.593, 5.107], [2.264, 9.379, 8.482], [0.552, 5.108, 13.926], [2.872, 6.86, 5.726], [5.365, 10.351, 7.984], [4.685, 6.536, 9.433], [7.734, 9.245, 7.383], [1.814, 9.153, 12.983], [6.051, 6.814, 5.521], [2.142, 1.695, 10.631], [7.751, 3.126, 5.885], [7.105, 2.407, 13.887], [10.092, -0.056, 13.094], [3.511, 0.878, 12.924], [4.33, 8.952, 13.498], [1.903, 3.441, 6.97], [9.75, 8.518, 11.423], [0.908, 4.65, 6.448], [1.545, 3.985, 11.809], [3.283, 9.871, 12.568], [0.64, 10.018, 6.465], [0.274, 8.526, 5.974], [4.538, 0.976, 7.133], [0.826, 1.029, 9.976], [1.712, 7.989, 5.336], [8.097, 1.582, 12.856], [8.434, 7.036, 16.316], [2.493, 4.941, 21.117], [5.161, 1.463, 18.736], [10.466, 1.446, 20.91], [9.89, 4.438, 16.698], [2.494, 8.442, 21.12], [8.148, 0.671, 18.117], [5.915, 4.822, 18.704], [6.369, 8.568, 17.376], [9.763, 4.271, 18.683], [9.043, 9.154, 18.32], [3.96, 8.44, 22.517], [6.624, -0.302, 21.416], [7.739, 1.449, 21.118], [5.211, 4.947, 20.933], [6.624, 6.695, 21.416], [5.911, 1.419, 14.356], [5.254, -0.306, 22.89], [4.12, 3.594, 18.47], [8.07, 3.198, 22.934], [0.398, 8.313, 18.785], [4.006, -0.425, 18.509], [1.228, 3.698, 19.116], [7.736, 8.447, 21.121], [10.388, 7.768, 13.786], [3.959, 1.44, 22.518], [9.216, 1.446, 22.498], [10.508, 6.696, 22.865], [8.068, -0.302, 22.933], [10.465, 4.945, 20.91], [3.958, 4.941, 22.515], [5.211, 8.446, 20.934], [1.758, 6.808, 19.28], [2.26, 0.167, 17.425], [2.811, 6.69, 22.934], [8.822, 0.412, 16.291], [2.812, 3.191, 22.933], [5.255, 6.692, 22.891], [1.38, -0.309, 21.398], [7.904, 5.067, 18.179], [2.85, 3.112, 16.315], [1.379, 3.191, 21.396], [0.954, 8.785, 16.839], [2.811, -0.31, 22.938], [8.081, 5.047, 16.011], [9.216, 4.945, 22.498], [2.676, 5.054, 18.842], [6.444, 6.804, 19.352], [10.51, 3.192, 22.866], [9.743, 6.617, 18.822], [10.507, -0.305, 22.866], [5.255, 3.194, 22.892], [6.082, 5.16, 16.657], [5.212, 1.448, 20.935], [6.575, -0.075, 19.357], [2.484, 5.047, 16.82], [4.33, 5.905, 16.015], [2.874, -0.369, 15.599], [2.494, 1.439, 21.12], [7.996, 7.402, 18.181], [1.379, 6.692, 21.396], [9.215, 8.445, 22.498], [4.895, 8.256, 18.558], [7.738, 4.946, 21.119], [3.857, 1.532, 17.061], [6.469, 3.021, 19.346], [8.069, 6.695, 22.932], [6.624, 3.196, 21.416], [10.464, 8.445, 20.91], [4.333, 6.193, 18.344], [1.32, -0.428, 19.192], [4.288, 3.951, 15.181], [2.321, 8.336, 15.397], [1.337, 1.809, 16.806], [2.14, 3.029, 14.331], [6.67, 5.61, 12.621], [10.369, 2.571, 13.293], [9.123, 2.406, 18.369], [4.01, 3.465, 11.67], [9.89, 2.27, 15.861], [5.737, 8.31, 10.417], [9.762, 6.005, 11.841], [3.812, 7.869, 16.666], [6.444, 1.257, 17.265], [5.22, -0.133, 15.805], [9.386, 8.954, 15.686], [4.414, 2.639, 13.474], [3.132, 6.727, 14.33], [3.095, 5.918, 10.828]]}, "run_times": ["melt and quench of 2 cells with the learned potential PET-MAD, 64 runs (161 atoms): 2,062 to 7,058 s each on 4 vCPUs (AMD EPYC, Intel Xeon).", "r²SCAN relaxation, 128 runs (161 atoms): 92 to 856 s each on 16 vCPUs (AMD EPYC, Intel Xeon).", "HSE06 single point, 4 runs (161 atoms): 427 to 442 s each on 16 vCPUs (AMD EPYC)."]}